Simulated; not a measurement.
{"series": "on several surfaces: first Al(OiPr)₃ monomer binds at X–H and loses OiPr as iPrOH; and in this step the grafted group loses OiPr as iPrOH to another X–H", "what_changes": "the surface", "about": "These values are gathered from the members' own records, and the series may have further members that aren't given here. A pair of members is compared in the methods that have both. The methods disagree on it if two put it in opposite orders, each by more than any stated margin, and it's otherwise too close to tell if one is within that margin. Signs are counted likewise. A percentage is null where the mean size is within the margin. Agreement between methods doesn't show that they're right.", "quantities": [{"quantity": "the barrier from the lowest earlier minimum on the surface to the saddle, in eV", "methods_and_checks": [{"for": ["amorphous SiO₂ with 4.1 OH per nm²"], "about": "Plane-wave PAW DFT on slabs in VASP 6.6.1, with no zero-point terms. A learned potential proposed the structures, r²SCAN+rVV10 converged them, and any other method is a single point on those. This sort of step missed our check against measurements. Against 4 measured apparent activation energies, of silanes with silica's OH and of water with Al–CH₃, with zero-point terms added, r²SCAN+rVV10 was off by 0.27 eV on average (31% of their mean size), and too low in 2. On the same structures the error was 0.26 eV (30%) in HSE06-D3(BJ), 0.28 eV (33%) in rev-vdW-DF2, 0.48 eV (56%) in RPBE. Of 5 differences over 0.3 eV between those cases, r²SCAN+rVV10 had the right sign in 3, and was off by 0.45 eV (55%) on average. One reference was measured in supercritical CO₂, and one is our slope through two measured rates. No barrier of a metal precursor, or on a nitride, was checked. As a rough test of energies, one molecule's ligand exchanges in r²SCAN+rVV10 released this share of a whole cycle's measured heat, which includes the film's condensation: 72% for Al₂O₃. These checks, and any counts of repeated searches, are from calculations in our DFT code, another code. On our DFT code's structures for 81 cases, VASP's barriers and energies differed from that code's by a mean 0.016 eV in r²SCAN+rVV10 (1.4% of their mean size), by 0.009 eV or less in HSE06-D3(BJ) and RPBE (under 1%), and by 0.031 eV in rev-vdW-DF2 (3%). In the 38 quickest of 64 cases that were repeated whole, r²SCAN+rVV10's values differed by a median 0.013 eV (1%). But three of those searches ended with another path or site, and had values up to fourfold, or 1.5 eV, apart. RPBE has no dispersion term, so can put a state that dispersion binds, as it does a large adsorbed molecule, far too high. The methods' agreement is therefore also counted without it. A value “on a cluster” is a hybrid's on the slab, corrected to the named method on a cluster that is cut from it, and so isn't independent of that hybrid's."}, {"for": ["hydroxylated α-Al₂O₃(0001), with 15.3 bridging OH per nm²"], "about": "Plane-wave PAW DFT on slabs in VASP 6.6.1, with no zero-point terms. A learned potential proposed the structures, r²SCAN+rVV10 converged them, and any other method is a single point on those. This sort of step missed our check against measurements. Against 4 measured apparent activation energies, of silanes with silica's OH and of water with Al–CH₃, with zero-point terms added, r²SCAN+rVV10 was off by 0.27 eV on average (31% of their mean size), and too low in 2. On the same structures the error was 0.26 eV (30%) in HSE06-D3(BJ), 0.28 eV (33%) in rev-vdW-DF2, 0.48 eV (56%) in RPBE. Of 5 differences over 0.3 eV between those cases, r²SCAN+rVV10 had the right sign in 3, and was off by 0.45 eV (55%) on average. One reference was measured in supercritical CO₂, and one is our slope through two measured rates. No barrier of a metal precursor, or on a nitride, was checked. As a rough test of energies, one molecule's ligand exchanges in r²SCAN+rVV10 released this share of a whole cycle's measured heat, which includes the film's condensation: 72% for Al₂O₃. These checks, and any counts of repeated searches, are from calculations in our DFT code, another code. On our DFT code's structures for 81 cases, VASP's barriers and energies differed from that code's by a mean 0.016 eV in r²SCAN+rVV10 (1.4% of their mean size), by 0.009 eV or less in HSE06-D3(BJ) and RPBE (under 1%), and by 0.031 eV in rev-vdW-DF2 (3%). In the 38 quickest of 64 cases that were repeated whole, r²SCAN+rVV10's values differed by a median 0.013 eV (1%). But three of those searches ended with another path or site, and had values up to fourfold, or 1.5 eV, apart. RPBE has no dispersion term, so can put a state that dispersion binds, as it does a large adsorbed molecule, far too high. The methods' agreement is therefore also counted without it."}], "members": [{"member": "amorphous SiO₂ with 4.1 OH per nm²", "note": "Its first exchange was kept to paired silanols, and so may be at another site than that exchange's own record has. It lies at whichever site of one amorphous patch its own search chose, so a difference from another member can be that of their sites.", "r²SCAN+rVV10": 0.08, "CCSD(T) on a cluster": 0.19, "HSE06-D3(BJ)": 0.11, "rev-vdW-DF2": 0.06, "RPBE": 0.09, "ωB97M-V on a cluster": 0.19}, {"member": "hydroxylated α-Al₂O₃(0001), with 15.3 bridging OH per nm²", "r²SCAN+rVV10": 0.38, "HSE06-D3(BJ)": 0.4, "rev-vdW-DF2": 0.36, "RPBE": 0.32}], "agreement": {"margin": 0.03, "all methods but CCSD(T) on a cluster and RPBE and ωB97M-V on a cluster": {"on_each_member's_sign": {"agree": 2, "disagree": 0}, "on_each_pair's_order": {"agree": 1, "disagree": 0}}, "all methods": {"on_each_member's_sign": {"agree": 2, "disagree": 0}, "on_each_pair's_order": {"agree": 1, "disagree": 0}}, "HSE06-D3(BJ) against r²SCAN+rVV10": {"on_each_member's_sign": {"agree": 2, "disagree": 0}, "on_each_pair's_order": {"agree": 1, "disagree": 0}, "mean_difference": 0.025, "mean_absolute_difference_as_percent_of_the_mean_size": 10.9, "mean_absolute_difference_in_changes_between_members_as_percent_of_their_mean_size": 3.3}, "rev-vdW-DF2 against r²SCAN+rVV10": {"on_each_member's_sign": {"agree": 2, "disagree": 0}, "on_each_pair's_order": {"agree": 1, "disagree": 0}, "mean_difference": -0.02, "mean_absolute_difference_as_percent_of_the_mean_size": 8.7, "mean_absolute_difference_in_changes_between_members_as_percent_of_their_mean_size": 0.0}, "RPBE against r²SCAN+rVV10": {"on_each_member's_sign": {"agree": 2, "disagree": 0}, "on_each_pair's_order": {"agree": 1, "disagree": 0}, "mean_difference": -0.025, "mean_absolute_difference_as_percent_of_the_mean_size": 15.2, "mean_absolute_difference_in_changes_between_members_as_percent_of_their_mean_size": 23.3}}}, {"quantity": "the largest rise on the whole way from the reactants to the products, any desorption included, in eV", "methods_and_checks": [{"for": ["amorphous SiO₂ with 4.1 OH per nm²"], "about": "Plane-wave PAW DFT on slabs in VASP 6.6.1, with no zero-point terms. A learned potential proposed the structures, r²SCAN+rVV10 converged them, and any other method is a single point on those. This sort of step missed our check against measurements. Against 4 measured apparent activation energies, of silanes with silica's OH and of water with Al–CH₃, with zero-point terms added, r²SCAN+rVV10 was off by 0.27 eV on average (31% of their mean size), and too low in 2. On the same structures the error was 0.26 eV (30%) in HSE06-D3(BJ), 0.28 eV (33%) in rev-vdW-DF2, 0.48 eV (56%) in RPBE. Of 5 differences over 0.3 eV between those cases, r²SCAN+rVV10 had the right sign in 3, and was off by 0.45 eV (55%) on average. One reference was measured in supercritical CO₂, and one is our slope through two measured rates. No barrier of a metal precursor, or on a nitride, was checked. As a rough test of energies, one molecule's ligand exchanges in r²SCAN+rVV10 released this share of a whole cycle's measured heat, which includes the film's condensation: 72% for Al₂O₃. These checks, and any counts of repeated searches, are from calculations in our DFT code, another code. On our DFT code's structures for 81 cases, VASP's barriers and energies differed from that code's by a mean 0.016 eV in r²SCAN+rVV10 (1.4% of their mean size), by 0.009 eV or less in HSE06-D3(BJ) and RPBE (under 1%), and by 0.031 eV in rev-vdW-DF2 (3%). In the 38 quickest of 64 cases that were repeated whole, r²SCAN+rVV10's values differed by a median 0.013 eV (1%). But three of those searches ended with another path or site, and had values up to fourfold, or 1.5 eV, apart. RPBE has no dispersion term, so can put a state that dispersion binds, as it does a large adsorbed molecule, far too high. The methods' agreement is therefore also counted without it. A value “on a cluster” is a hybrid's on the slab, corrected to the named method on a cluster that is cut from it, and so isn't independent of that hybrid's."}, {"for": ["hydroxylated α-Al₂O₃(0001), with 15.3 bridging OH per nm²"], "about": "Plane-wave PAW DFT on slabs in VASP 6.6.1, with no zero-point terms. A learned potential proposed the structures, r²SCAN+rVV10 converged them, and any other method is a single point on those. This sort of step missed our check against measurements. Against 4 measured apparent activation energies, of silanes with silica's OH and of water with Al–CH₃, with zero-point terms added, r²SCAN+rVV10 was off by 0.27 eV on average (31% of their mean size), and too low in 2. On the same structures the error was 0.26 eV (30%) in HSE06-D3(BJ), 0.28 eV (33%) in rev-vdW-DF2, 0.48 eV (56%) in RPBE. Of 5 differences over 0.3 eV between those cases, r²SCAN+rVV10 had the right sign in 3, and was off by 0.45 eV (55%) on average. One reference was measured in supercritical CO₂, and one is our slope through two measured rates. No barrier of a metal precursor, or on a nitride, was checked. As a rough test of energies, one molecule's ligand exchanges in r²SCAN+rVV10 released this share of a whole cycle's measured heat, which includes the film's condensation: 72% for Al₂O₃. These checks, and any counts of repeated searches, are from calculations in our DFT code, another code. On our DFT code's structures for 81 cases, VASP's barriers and energies differed from that code's by a mean 0.016 eV in r²SCAN+rVV10 (1.4% of their mean size), by 0.009 eV or less in HSE06-D3(BJ) and RPBE (under 1%), and by 0.031 eV in rev-vdW-DF2 (3%). In the 38 quickest of 64 cases that were repeated whole, r²SCAN+rVV10's values differed by a median 0.013 eV (1%). But three of those searches ended with another path or site, and had values up to fourfold, or 1.5 eV, apart. RPBE has no dispersion term, so can put a state that dispersion binds, as it does a large adsorbed molecule, far too high. The methods' agreement is therefore also counted without it."}], "members": [{"member": "amorphous SiO₂ with 4.1 OH per nm²", "note": "Its first exchange was kept to paired silanols, and so may be at another site than that exchange's own record has. It lies at whichever site of one amorphous patch its own search chose, so a difference from another member can be that of their sites.", "r²SCAN+rVV10": 1.99, "CCSD(T) on a cluster": 1.89, "HSE06-D3(BJ)": 1.91, "rev-vdW-DF2": 1.83, "RPBE": 1.29, "ωB97M-V on a cluster": 1.88}, {"member": "hydroxylated α-Al₂O₃(0001), with 15.3 bridging OH per nm²", "r²SCAN+rVV10": 0.91, "HSE06-D3(BJ)": 0.89, "rev-vdW-DF2": 0.84, "RPBE": 0.32}], "agreement": {"margin": 0.03, "all methods but CCSD(T) on a cluster and RPBE and ωB97M-V on a cluster": {"on_each_member's_sign": {"agree": 2, "disagree": 0}, "on_each_pair's_order": {"agree": 1, "disagree": 0}}, "all methods": {"on_each_member's_sign": {"agree": 2, "disagree": 0}, "on_each_pair's_order": {"agree": 1, "disagree": 0}}, "HSE06-D3(BJ) against r²SCAN+rVV10": {"on_each_member's_sign": {"agree": 2, "disagree": 0}, "on_each_pair's_order": {"agree": 1, "disagree": 0}, "mean_difference": -0.05, "mean_absolute_difference_as_percent_of_the_mean_size": 3.4, "mean_absolute_difference_in_changes_between_members_as_percent_of_their_mean_size": 5.6}, "rev-vdW-DF2 against r²SCAN+rVV10": {"on_each_member's_sign": {"agree": 2, "disagree": 0}, "on_each_pair's_order": {"agree": 1, "disagree": 0}, "mean_difference": -0.115, "mean_absolute_difference_as_percent_of_the_mean_size": 7.9, "mean_absolute_difference_in_changes_between_members_as_percent_of_their_mean_size": 8.3}, "RPBE against r²SCAN+rVV10": {"on_each_member's_sign": {"agree": 2, "disagree": 0}, "on_each_pair's_order": {"agree": 1, "disagree": 0}, "mean_difference": -0.645, "mean_absolute_difference_as_percent_of_the_mean_size": 44.5, "mean_absolute_difference_in_changes_between_members_as_percent_of_their_mean_size": 10.2}}}, {"quantity": "the reaction energy, in eV", "methods_and_checks": [{"for": ["amorphous SiO₂ with 4.1 OH per nm²"], "about": "Plane-wave PAW DFT on slabs in VASP 6.6.1, with no zero-point terms. A learned potential proposed the structures, r²SCAN+rVV10 converged them, and any other method is a single point on those. This sort of step missed our check against measurements. Against 4 measured apparent activation energies, of silanes with silica's OH and of water with Al–CH₃, with zero-point terms added, r²SCAN+rVV10 was off by 0.27 eV on average (31% of their mean size), and too low in 2. On the same structures the error was 0.26 eV (30%) in HSE06-D3(BJ), 0.28 eV (33%) in rev-vdW-DF2, 0.48 eV (56%) in RPBE. Of 5 differences over 0.3 eV between those cases, r²SCAN+rVV10 had the right sign in 3, and was off by 0.45 eV (55%) on average. One reference was measured in supercritical CO₂, and one is our slope through two measured rates. No barrier of a metal precursor, or on a nitride, was checked. As a rough test of energies, one molecule's ligand exchanges in r²SCAN+rVV10 released this share of a whole cycle's measured heat, which includes the film's condensation: 72% for Al₂O₃. These checks, and any counts of repeated searches, are from calculations in our DFT code, another code. On our DFT code's structures for 81 cases, VASP's barriers and energies differed from that code's by a mean 0.016 eV in r²SCAN+rVV10 (1.4% of their mean size), by 0.009 eV or less in HSE06-D3(BJ) and RPBE (under 1%), and by 0.031 eV in rev-vdW-DF2 (3%). In the 38 quickest of 64 cases that were repeated whole, r²SCAN+rVV10's values differed by a median 0.013 eV (1%). But three of those searches ended with another path or site, and had values up to fourfold, or 1.5 eV, apart. RPBE has no dispersion term, so can put a state that dispersion binds, as it does a large adsorbed molecule, far too high. The methods' agreement is therefore also counted without it. A value “on a cluster” is a hybrid's on the slab, corrected to the named method on a cluster that is cut from it, and so isn't independent of that hybrid's."}, {"for": ["hydroxylated α-Al₂O₃(0001), with 15.3 bridging OH per nm²"], "about": "Plane-wave PAW DFT on slabs in VASP 6.6.1, with no zero-point terms. A learned potential proposed the structures, r²SCAN+rVV10 converged them, and any other method is a single point on those. This sort of step missed our check against measurements. Against 4 measured apparent activation energies, of silanes with silica's OH and of water with Al–CH₃, with zero-point terms added, r²SCAN+rVV10 was off by 0.27 eV on average (31% of their mean size), and too low in 2. On the same structures the error was 0.26 eV (30%) in HSE06-D3(BJ), 0.28 eV (33%) in rev-vdW-DF2, 0.48 eV (56%) in RPBE. Of 5 differences over 0.3 eV between those cases, r²SCAN+rVV10 had the right sign in 3, and was off by 0.45 eV (55%) on average. One reference was measured in supercritical CO₂, and one is our slope through two measured rates. No barrier of a metal precursor, or on a nitride, was checked. As a rough test of energies, one molecule's ligand exchanges in r²SCAN+rVV10 released this share of a whole cycle's measured heat, which includes the film's condensation: 72% for Al₂O₃. These checks, and any counts of repeated searches, are from calculations in our DFT code, another code. On our DFT code's structures for 81 cases, VASP's barriers and energies differed from that code's by a mean 0.016 eV in r²SCAN+rVV10 (1.4% of their mean size), by 0.009 eV or less in HSE06-D3(BJ) and RPBE (under 1%), and by 0.031 eV in rev-vdW-DF2 (3%). In the 38 quickest of 64 cases that were repeated whole, r²SCAN+rVV10's values differed by a median 0.013 eV (1%). But three of those searches ended with another path or site, and had values up to fourfold, or 1.5 eV, apart. RPBE has no dispersion term, so can put a state that dispersion binds, as it does a large adsorbed molecule, far too high. The methods' agreement is therefore also counted without it."}], "members": [{"member": "amorphous SiO₂ with 4.1 OH per nm²", "note": "Its first exchange was kept to paired silanols, and so may be at another site than that exchange's own record has. It lies at whichever site of one amorphous patch its own search chose, so a difference from another member can be that of their sites.", "r²SCAN+rVV10": 1.46, "HSE06-D3(BJ)": 1.46, "rev-vdW-DF2": 1.38, "RPBE": 0.91}, {"member": "hydroxylated α-Al₂O₃(0001), with 15.3 bridging OH per nm²", "r²SCAN+rVV10": 0.69, "HSE06-D3(BJ)": 0.59, "rev-vdW-DF2": 0.62, "RPBE": -0.35}], "agreement": {"margin": 0.03, "all methods but RPBE": {"on_each_member's_sign": {"agree": 2, "disagree": 0}, "on_each_pair's_order": {"agree": 1, "disagree": 0}}, "all methods": {"on_each_member's_sign": {"agree": 1, "disagree": 1}, "on_each_pair's_order": {"agree": 1, "disagree": 0}}, "HSE06-D3(BJ) against r²SCAN+rVV10": {"on_each_member's_sign": {"agree": 2, "disagree": 0}, "on_each_pair's_order": {"agree": 1, "disagree": 0}, "mean_difference": -0.05, "mean_absolute_difference_as_percent_of_the_mean_size": 4.7, "mean_absolute_difference_in_changes_between_members_as_percent_of_their_mean_size": 13.0}, "rev-vdW-DF2 against r²SCAN+rVV10": {"on_each_member's_sign": {"agree": 2, "disagree": 0}, "on_each_pair's_order": {"agree": 1, "disagree": 0}, "mean_difference": -0.075, "mean_absolute_difference_as_percent_of_the_mean_size": 7.0, "mean_absolute_difference_in_changes_between_members_as_percent_of_their_mean_size": 1.3}, "RPBE against r²SCAN+rVV10": {"on_each_member's_sign": {"agree": 1, "disagree": 1}, "on_each_pair's_order": {"agree": 1, "disagree": 0}, "mean_difference": -0.795, "mean_absolute_difference_as_percent_of_the_mean_size": 74.0, "mean_absolute_difference_in_changes_between_members_as_percent_of_their_mean_size": 63.6}}}]}